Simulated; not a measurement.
{"formula": "CoPdSb2", "space_group": "P-3m1", "property": "relaxed structure and formation energy", "method": {"name": "r²SCAN", "program": "dft", "known_error": "On magnetic metals in our tests, it missed measured formation enthalpies by 0.08 eV per atom and volumes by 2% on average. Its competing phases and elements may have used any of our builds. Put on one zero, their energies agreed within 0.13 meV per atom in nine of ten, but about one magnetic run in fifty ended in another state."}, "notes": ["A learned potential took the relaxation's first steps, and DFT finished it. No distortion of lower symmetry was looked for, except any that an order of spins or orbitals brings, so the crystal may be unstable against one.", "The values with spin–orbit coupling rest on a further run, with no atom moved and the spins started along c. All the others leave it out.", "The hull is built from a list of measured and predicted phases of these elements, in the same method. Most of those were relaxed by a learned potential and then loosely by DFT, which in a few left the potential's cell as it was.", "In our tests the cohesive energies of 22 transition metals missed by 0.4 eV per atom on average, and a compound carries its elements' errors in proportion.", "The states at the Fermi level are averaged over about 0.1 eV.", "Our list of phases has no other structure of this formula, so none was compared.", "r²SCAN puts the magnetic metals Cr, Fe and Co too low in energy beside many of their compounds, so one that has been made can seem unstable, most of all where that element is among its competing phases. In our tests, the formation energies of CoSb, Co₂P, Zr₂Co, HfCo₂, FeGe, FeSi and Cr₃Si lay about 0.1 to 0.2 eV per atom above measured ones, but those of Pt's alloys with Cr or Fe (CrPt₃, FePt, FePt₃ and Fe₃Pt) lay about as far below."], "caution": "Some of these results are doubtful; see the notes after them.", "structure": {"cell": {"a": 3.979, "c": 5.405}, "sites": [["Co", "1a", 0, 0, 0], ["Pd", "1b", 0, 0, 0.5], ["Sb", "2d", "1/3", "2/3", 0.217]], "relaxed_in": "r²SCAN", "before_relaxation": {"source": "a calculated one, made by putting other elements into a structure from the Materials Project or the Crystallography Open Database and relaxing it with the learned potential PET-OMat", "space_group": "P-3m1", "cell": {"a": 3.989, "c": 5.481}, "sites": [["Co", "1a", 0, 0, 0], ["Pd", "1b", 0, 0, 0.5], ["Sb", "2d", "1/3", "2/3", 0.2166]]}}, "values": {"formation_energy_eV_per_atom": -0.22, "energy_above_hull_meV_per_atom": 42, "cohesive_energy_eV_per_atom": 3.7, "band_gap_eV": 0.0, "states_at_fermi_level_per_eV_per_atom": 0.47, "unenhanced_sommerfeld_coefficient_mJ_per_K2_per_mol_of_atoms": 1.11, "density_g_per_cm3": 9.16, "volume_Å3_per_atom": 18.53, "magnetic_order": "antiferromagnetic", "kind_of_order_is_decided_in_this_method": true, "net_moment_μB_per_formula_unit": 0.0, "formation_energy_with_spin_orbit_eV_per_atom": -0.215, "band_gap_with_spin_orbit_eV": 0.0, "states_at_fermi_level_with_spin_orbit_per_eV_per_atom": 0.48, "dimensions_of_bonding": 3, "is_polar": false, "nearest_neighbours_Å": {"Co–Sb": 2.58, "Co–Pd": 2.7}, "neighbours": {"Co": "6 Sb at 2.58 Å and 2 Pd at 2.70 Å", "Pd": "2 Co at 2.70 Å and 6 Sb at 2.76 Å", "Sb": "3 Co at 2.58 Å and 3 Pd at 2.76 Å"}, "shortest_distances_of_other_pairs_Å": {"Sb–Sb": 3.28, "Co–Co": 3.98, "Pd–Pd": 3.98}, "lowest_mixture_of_other_formulas": [{"formula": "PdSb", "space_group": "P6_3/mmc", "share_of_atoms": 0.5, "formation_energy_eV_per_atom": -0.429, "structure_is_from": "the Materials Project"}, {"formula": "CoSb3", "space_group": "Im-3", "share_of_atoms": 0.333, "formation_energy_eV_per_atom": -0.142, "structure_is_from": "the Materials Project"}, {"formula": "Co", "share_of_atoms": 0.167}], "energy_above_that_mixture_meV_per_atom": 42}, "notes_on_the_results": {"notes": ["The formation energy is relative to ferromagnetic fcc Co (lower in r²SCAN than its usual form), fcc Pd (ferromagnetic in r²SCAN, unlike the real metal; the moments lower that metal by about 10 meV per Pd atom) and rhombohedral Sb.", "DFT often gives a metal weak moments that the real one lacks, so this one's may not be real.", "In its magnetic order, a distortion strains the crystal by up to 0.3%, which is averaged out in the structure that is given."]}, "run_times": {"relaxation_and_ground_state": ["r²SCAN single point, 11 runs: from 6 s (4 atoms, 144 k-points, spin-polarised) to 2.2 min (8 atoms, 1,800 k-points, spin-polarised) on 4 vCPUs, summing to 5.0 min.", "r²SCAN single point (16 atoms, 144 k-points, spin-polarised, light settings): 29 s on 16 vCPUs (Intel Xeon 6975P-C).", "r²SCAN relaxation, 4 runs (4 atoms): from 12 s (700 k-points, 4 steps) to 97 s (3,600 k-points, spin-polarised, 6 steps) on 4 vCPUs, summing to 4.2 min.", "r²SCAN relaxation, 2 runs (spin-polarised): 4 s (8 atoms, 240 k-points, 4 steps) and 5 s (4 atoms, 3,468 k-points, 6 steps) on one H100 GPU.", "r²SCAN single point (16 atoms, 144 k-points, spin-polarised, light settings): 77 s on 16 vCPUs (Intel Xeon 6975P-C).", "r²SCAN single point with band energies (8 atoms, 1,800 k-points, bands at 395 k-points, spin-polarised): 36 s on 16 vCPUs (AMD EPYC).", "r²SCAN single point with density of states (8 atoms, 144 k-points, 1,152-point k-mesh for the density of states, spin-polarised): 11 s on 16 vCPUs (AMD EPYC).", "r²SCAN+SOC single point with density of states (8 atoms, 144 k-points, 1,152-point k-mesh for the density of states): 6 s on one H100 GPU.", "Together these used 78 vCPU-minutes and 15 s of an H100."]}}